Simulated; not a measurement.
{"property": "hyperfine couplings of a paramagnetic defect, as ESR and ENDOR would see them", "host": "β-Si₃N₄", "formula": "Si3N4", "defect": "O on a site of N next to a vacancy of N", "symbol": "O_N–v_N", "charge": 1, "spin_S": "1/2", "lies_on": "site 1 of N's 2 kinds (3 Si at a mean 1.73 Å in the crystal) and site 2 of N's 2 kinds (3 Si at a mean 1.74 Å in the crystal)", "method": "Every coupling is calculated by DFT, and not measured, in the plane-wave PAW program VASP 6.6.1 (a patched build), with the tensors as in Szász, Hornos, Marsman and Gali (Phys. Rev. B 88, 075202). Each is under its method's name: the screened hybrid HSE06; DD-PBE0, an unscreened hybrid with a share of 1/ε∞ = 0.248 of exact exchange (with ε∞ from r²SCAN in our DFT code); the meta-GGA r²SCAN; or the GGA PBEsol. With less exact exchange a trapped carrier tends to spread further. The cell has 168 sites, on r²SCAN's lattice from our DFT code, with the Γ point alone, a cutoff of 400 eV and the PAW files N, O and Si_GW. The starting structure and the spin came from an earlier search over sites, shapes and spins, in r²SCAN and HSE06 in our DFT code. HSE06 relaxed it at that spin, aiming at forces under 0.05 eV/Å. Each method was then made self-consistent at that one structure and spin, from HSE06's orbitals. The contact term includes VASP's perturbative term for the core's polarisation at N and O, which VASP finds with a GGA's potential in every method. It leaves out the frozen core's polarisation at Si. The calculation is scalar-relativistic, with no spin–orbit coupling, and so has no g shift and no orbital term. It has no vibrations either. Nuclear spins, moments and abundances are from EasySpin's table, after Stone (IAEA INDC(NDS)-0658 and 0650).", "lab_check": "For nuclei other than transition-metal guests' own, the method passed its check against 73 measured couplings of 45 centres: HSE06's median error in a coupling's size was 7%, with 65 within 30%. DD-PBE0's was 7%, r²SCAN's 10% and PBEsol's 19%. HSE06's median error in 16 measured quadrupole couplings' sizes was 8%, and 58 of 71 centres had the point group of their source's model. Signs weren't checked, and many of the measured values were read from abstracts or from others' tables. Another 8 measured centres have no finished calculation.", "known_error": "In tests in HSE06 on a few centres, the largest coupling of the atom with the most spin changed by up to 7% in a cell twice as large (5 centres, in SiC, AlN, Si₃N₄ and HfO₂), by up to 3% with a higher cutoff and finer grids (9 centres), and by under 1% when relaxed further (10). In the first two of those tests, weaker couplings changed by up to 11% and 6%. All of those were at the Γ point. For five more centres in smaller cells of InGaZnO₄, In₂O₃ and ZnO, three of them at a mean-value point, the higher cutoff and finer grids changed none by over 4%. In narrower gaps the spin reaches further, and the errors are larger: for Se⁺ in Si, in PBEsol, 512 sites on a mesh changed the nearest Si's coupling by about 20%, and a weaker one by over a factor of two. Each PAW file was tested on a few small radicals or free ions, against all-electron X2C in PySCF in the same functional, with the coupling's operator by our own code. Each isotope below has VASP's error in a for the worst test with s-like spin, and for the worst with pure p or d spin, whose a comes from polarisation alone, where there was such a test. Those errors are percentages of the all-electron HSE06 value, and a positive one lies on the side away from zero. With p or d spin, much of r²SCAN's and PBEsol's difference from HSE06 in a is this error in the core's treatment, so b and the atoms' spins compare the functionals more fairly. The field gradients weren't tested in that way. Quadrupole couplings of B, Zn, Ga, Ge and In may be somewhat off. Searching 61 defects again, with three times the random moves, found a lower state at 7 of their 183 stable charges (4%).", "definitions": "Couplings are for H = S·A·I, with the state's whole spin S, and include the sign of the isotope's magnetic moment. The isotropic part a is the contact term. The axial part b is half of the dipolar principal value of largest size, so an axial tensor has a + 2b along its axis and a − b across it. At g = 2, 28.0 MHz splits a line by 1 mT. Vzz is the electric field gradient's principal value of largest size, and η is |Vxx − Vyy|/|Vzz|. In the methods other than HSE06, b and Vzz are from the principal values whose axes lie nearest to HSE06's. An atom's spin is the net spin, in electrons, of all the space that is nearer to it than to any other atom, so a vacancy's is shared among its neighbours. The parts by angular momentum are those within its PAW sphere, which misses much of a diffuse orbital and can take in some of a neighbour's. Places are in Å from the defect's middle. They and the axes are in the Cartesian frame of the primitive cell below. A small v is a vacancy.", "notes": ["In the search this charge was never the lowest, at any Fermi level in the gap, so it would be seen only out of equilibrium, as after light or irradiation."], "structure_in_HSE06": {"in_words": "One O lies on a 3-fold site of N, with 2 Si at 1.68 Å. A 3-fold site of N is empty, 2.92 Å from the O. Of the host's other atoms, these have drawn together: Si–Si from 3.00 to 2.51 Å.", "atoms_as_element_x_y_z_spin": ["O 0.76 -1.25 0.00 0.04", "Si -1.21 0.10 0.00 0.23", "Si 1.50 -1.65 1.46 0.00", "Si 1.50 -1.65 -1.46 0.00", "Si 0.88 1.83 0.00 0.17", "Si -2.34 2.34 0.00 0.22"]}, "spin_on_all_atoms_by_element": {"HSE06": {"N": 0.31, "O": 0.04, "Si": 0.66}, "DD-PBE0": {"N": 0.31, "O": 0.04, "Si": 0.66}, "r²SCAN": {"N": 0.31, "O": 0.04, "Si": 0.65}, "PBEsol": {"N": 0.33, "O": 0.04, "Si": 0.64}}, "isotopes": {"¹⁷O": {"I": "5/2", "γ/2π_MHz/T": -5.774, "Q_barn": -0.0256, "natural_abundance_percent": 0.038, "tests_on_radicals": {"with s-like spin": {"all_electron_a_in_HSE06_MHz": -275, "VASP's_error_percent": {"HSE06": 3, "r²SCAN": 15, "PBEsol": 6}}, "with pure p spin": {"all_electron_a_in_HSE06_MHz": -58.8, "VASP's_error_percent": {"HSE06": 5, "r²SCAN": 69, "PBEsol": 19}}, "VASP's_error_in_b_in_HSE06_percent": 2}}, "²⁹Si": {"I": "1/2", "γ/2π_MHz/T": -8.465, "natural_abundance_percent": 4.6832, "tests_on_radicals": {"with s-like spin": {"all_electron_a_in_HSE06_MHz": -416, "VASP's_error_percent": {"HSE06": 1, "r²SCAN": -5, "PBEsol": 2}}, "with pure p spin": {"all_electron_a_in_HSE06_MHz": -145, "VASP's_error_percent": {"HSE06": 3, "r²SCAN": -15, "PBEsol": 8}}, "VASP's_error_in_b_in_HSE06_percent": -1}}, "¹⁴N": {"I": "1", "γ/2π_MHz/T": 3.078, "Q_barn": 0.02044, "natural_abundance_percent": 99.632, "tests_on_radicals": {"with s-like spin": {"all_electron_a_in_HSE06_MHz": 127, "VASP's_error_percent": {"HSE06": 2, "r²SCAN": 13, "PBEsol": 5}}, "with pure p spin": {"all_electron_a_in_HSE06_MHz": 26.2, "VASP's_error_percent": {"HSE06": 6, "r²SCAN": 67, "PBEsol": 22}}, "VASP's_error_in_b_in_HSE06_percent": 3}}}, "about_the_shells": "No symmetry was imposed on the runs. The approximate point group has those of the crystal's operations that keep the nearby atoms within 0.07 Å (0.2 Å in a flexible network, if its bonds match), and the main spins and their couplings within 15%, in HSE06 or on a mesh if one was run. Spins and tensors are averaged over it, since the supercell and its k-point often have less symmetry than the defect. Where they split like nuclei by more than that, the group found is too low. A shell is the nuclei of one element that lie about as far from the defect's middle and whose principal values match within about 5% of the largest, by symmetry or by chance. Its values are their mean, and its place, neighbours and axis are those of one of them. Only the defect's own atoms, those with the most spin and the most strongly coupled are given, and none that lies nearly as close to the defect's image in the next cell. The values are for one frozen structure, whose spin can be gathered on fewer atoms than ESR finds. A real centre that hops or tunnels between like distortions shows their average, and one on another of the host's sites may differ.", "approximate_point_group": "Cs", "shells": [{"nucleus": "¹⁷O", "count": 1, "role": "the defect's own", "place_Å": "0.76 -1.25 0.00", "from_the_nearest_atom_with_the_most_spin_Å": 2.38, "neighbours": "2 Si at 1.68 Å", "spin_on_each_atom": {"HSE06": 0.036, "DD-PBE0": 0.037, "r²SCAN": 0.037, "PBEsol": 0.037}, "spin_in_its_sphere_in_HSE06": {"s": 0.004, "p": 0.018}, "isotropic_a_MHz": {"HSE06": -37.5, "DD-PBE0": -37.5, "r²SCAN": -41.1, "PBEsol": -35.3}, "core's_part_of_a_in_HSE06_MHz": 2.55, "axial_b_MHz": {"HSE06": -4.03, "DD-PBE0": -4.05, "r²SCAN": -4.21, "PBEsol": -3.82}, "principal_values_in_HSE06_MHz": [-45.5, -33.5, -33.5], "axis_of_b_in_HSE06": "-0.43 0.90 0.00", "quadrupole_coupling_eQVzz/h_MHz": {"HSE06": 5.14, "DD-PBE0": 5.13, "r²SCAN": 5.0, "PBEsol": 4.91}, "η_in_HSE06": 0.81}, {"nucleus": "²⁹Si", "count": 1, "place_Å": "-2.34 2.34 0.00", "from_the_nearest_atom_with_the_most_spin_Å": 2.51, "neighbours": "3 N at 1.71 Å", "spin_on_each_atom": {"HSE06": 0.221, "DD-PBE0": 0.221, "r²SCAN": 0.218, "PBEsol": 0.204}, "spin_in_its_sphere_in_HSE06": {"s": 0.03, "p": 0.074, "d": 0.016}, "isotropic_a_MHz": {"HSE06": -268, "DD-PBE0": -268, "r²SCAN": -285, "PBEsol": -260}, "axial_b_MHz": {"HSE06": -27.3, "DD-PBE0": -27.4, "r²SCAN": -26.7, "PBEsol": -24.4}, "principal_values_in_HSE06_MHz": [-322, -242, -240], "axis_of_b_in_HSE06": "0.71 -0.71 0.00"}, {"nucleus": "²⁹Si", "count": 1, "place_Å": "0.88 1.83 0.00", "from_the_nearest_atom_with_the_most_spin_Å": 2.71, "neighbours": "3 N at 1.72 to 1.75 Å", "spin_on_each_atom": {"HSE06": 0.171, "DD-PBE0": 0.171, "r²SCAN": 0.167, "PBEsol": 0.158}, "spin_in_its_sphere_in_HSE06": {"s": 0.027, "p": 0.051, "d": 0.009}, "isotropic_a_MHz": {"HSE06": -242, "DD-PBE0": -243, "r²SCAN": -252, "PBEsol": -238}, "axial_b_MHz": {"HSE06": -19.0, "DD-PBE0": -19.0, "r²SCAN": -18.5, "PBEsol": -16.9}, "principal_values_in_HSE06_MHz": [-280, -223, -223], "axis_of_b_in_HSE06": "0.82 0.58 0.00"}, {"nucleus": "²⁹Si", "count": 1, "role": "the one with the most spin in HSE06", "place_Å": "-1.21 0.10 0.00", "neighbours": "2 N at 1.76 Å", "spin_on_each_atom": {"HSE06": 0.23, "DD-PBE0": 0.231, "r²SCAN": 0.229, "PBEsol": 0.226}, "spin_in_its_sphere_in_HSE06": {"s": -0.005, "p": 0.081, "d": 0.019}, "isotropic_a_MHz": {"HSE06": 64.4, "DD-PBE0": 64.5}, "axial_b_MHz": {"HSE06": -31.7, "DD-PBE0": -31.8, "r²SCAN": -31.3, "PBEsol": -29.6}, "principal_values_in_HSE06_MHz": [99.2, 93.1, 1.0], "axis_of_b_in_HSE06": "0.92 -0.39 0.00"}, {"nucleus": "¹⁴N", "count": 1, "place_Å": "-3.71 1.33 0.00", "from_the_nearest_atom_with_the_most_spin_Å": 2.79, "neighbours": "3 Si at 1.71 to 1.73 Å", "spin_on_each_atom": {"HSE06": 0.125, "DD-PBE0": 0.125, "r²SCAN": 0.129, "PBEsol": 0.124}, "spin_in_its_sphere_in_HSE06": {"s": 0.01, "p": 0.086}, "isotropic_a_MHz": {"HSE06": 27.7, "DD-PBE0": 27.7, "r²SCAN": 30.3, "PBEsol": 23.7}, "core's_part_of_a_in_HSE06_MHz": -6.42, "axial_b_MHz": {"HSE06": 6.77, "DD-PBE0": 6.77, "r²SCAN": 7.1, "PBEsol": 6.41}, "principal_values_in_HSE06_MHz": [41.2, 21.1, 20.7], "axis_of_b_in_HSE06": "0.95 -0.32 0.00", "quadrupole_coupling_eQVzz/h_MHz": {"HSE06": -1.69, "DD-PBE0": -1.69, "r²SCAN": -1.6, "PBEsol": -1.54}, "η_in_HSE06": 0.24}, {"nucleus": "¹⁴N", "count": 2, "place_Å": "1.69 1.45 -1.47", "from_the_nearest_atom_with_the_most_spin_Å": 3.52, "neighbours": "3 Si at 1.72 to 1.74 Å", "spin_on_each_atom": {"HSE06": 0.039, "DD-PBE0": 0.039, "r²SCAN": 0.039, "PBEsol": 0.039}, "spin_in_its_sphere_in_HSE06": {"s": 0.004, "p": 0.024}, "isotropic_a_MHz": {"HSE06": 9.86, "DD-PBE0": 9.86, "r²SCAN": 10.9, "PBEsol": 8.61}, "core's_part_of_a_in_HSE06_MHz": -1.78, "axial_b_MHz": {"HSE06": 2.04, "DD-PBE0": 2.04, "r²SCAN": 2.11, "PBEsol": 1.95}, "principal_values_in_HSE06_MHz": [13.9, 7.87, 7.78], "axis_of_b_in_HSE06": "0.76 0.43 -0.48", "quadrupole_coupling_eQVzz/h_MHz": {"HSE06": -2.32, "DD-PBE0": -2.33, "r²SCAN": -2.24, "PBEsol": -2.15}, "η_in_HSE06": 0.16}, {"nucleus": "¹⁴N", "count": 2, "place_Å": "-2.21 3.24 -1.45", "from_the_nearest_atom_with_the_most_spin_Å": 3.6, "neighbours": "3 Si at 1.71 to 1.75 Å", "spin_on_each_atom": {"HSE06": 0.022, "DD-PBE0": 0.022, "r²SCAN": 0.021, "PBEsol": 0.023}, "spin_in_its_sphere_in_HSE06": {"s": 0.003, "p": 0.014}, "isotropic_a_MHz": {"HSE06": 7.68, "DD-PBE0": 7.68, "r²SCAN": 8.43, "PBEsol": 7.37}, "core's_part_of_a_in_HSE06_MHz": -0.94, "axial_b_MHz": {"HSE06": 1.22, "DD-PBE0": 1.22, "r²SCAN": 1.21, "PBEsol": 1.2}, "principal_values_in_HSE06_MHz": [10.1, 6.52, 6.41], "axis_of_b_in_HSE06": "-0.51 0.70 -0.50", "quadrupole_coupling_eQVzz/h_MHz": {"HSE06": -2.31, "DD-PBE0": -2.32, "r²SCAN": -2.24, "PBEsol": -2.15}, "η_in_HSE06": 0.22}, {"nucleus": "¹⁴N", "count": 1, "place_Å": "0.59 3.55 0.00", "from_the_nearest_atom_with_the_most_spin_Å": 3.89, "neighbours": "3 Si at 1.75 to 1.77 Å", "spin_on_each_atom": {"HSE06": 0.003, "DD-PBE0": 0.003, "r²SCAN": 0.001, "PBEsol": 0.004}, "spin_in_its_sphere_in_HSE06": {"s": 0.001, "p": 0.002}, "isotropic_a_MHz": {"HSE06": 2.73, "DD-PBE0": 2.73, "r²SCAN": 2.3, "PBEsol": 3.15}, "core's_part_of_a_in_HSE06_MHz": -0.08, "axial_b_MHz": {"HSE06": 0.3, "DD-PBE0": 0.3, "r²SCAN": 0.26, "PBEsol": 0.31}, "principal_values_in_HSE06_MHz": [3.34, 2.43, 2.42], "axis_of_b_in_HSE06": "0.32 0.95 0.00", "quadrupole_coupling_eQVzz/h_MHz": {"HSE06": -2.55, "DD-PBE0": -2.55, "r²SCAN": -2.48, "PBEsol": -2.37}, "η_in_HSE06": 0.29}], "agreement_between_methods": {"about": "Each is against HSE06. The overlap is 1 − Σ|s − s′|/Σ(|s| + |s′|) over all atoms, and is 1 where their spins are the same. The counts and the mean are over the shells above that have a principal value of 5 MHz or more in HSE06, and the mean is of the changes' sizes, in the principal value whose axis lies nearest to that of HSE06's largest. DD-PBE0 has nearly HSE06's share of exact exchange in this host, so their agreement is little test.", "DD-PBE0": {"overlap_of_the_atoms'_spins": 1.0, "shells_with_the_same_sign_of_a": "7 of 7", "same_strongest_shell": true, "mean_change_in_the_largest_principal_value_percent": 0}, "r²SCAN": {"overlap_of_the_atoms'_spins": 0.99, "shells_with_the_same_sign_of_a": "7 of 7", "same_strongest_shell": true, "mean_change_in_the_largest_principal_value_percent": 12}, "PBEsol": {"overlap_of_the_atoms'_spins": 0.97, "shells_with_the_same_sign_of_a": "7 of 7", "same_strongest_shell": true, "mean_change_in_the_largest_principal_value_percent": 13}}, "host_crystal": {"space_group": "P6_3/m", "primitive_cell_Å": ["0.0000 0.0000 -2.9061", "3.8027 -6.5865 0.0000", "-7.6055 0.0000 0.0000"], "supercell_matrix": [[0, 2, 1], [0, 1, -1], [-4, -1, 0]], "nearest_image_Å": 13.2}, "run_times": ["a rough start in PBEsol or PBEsol+U, an HSE06 relaxation, and the couplings in HSE06 and then in the three other methods, in VASP (167 atoms): 4,108 s on 16 vCPUs (AMD EPYC)."]}